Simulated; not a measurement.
{"defect": "a dangling bond on Si, backed by three O", "passivant": "Sb in place of the Si", "place": "3.2 Å into the amorphous SiO₂ from interface 2, strained Si₀.₅Ge₀.₅(001) under SiO₂", "stack": "SiO₂ on strained Si₀.₅Ge₀.₅(001)", "series": ["one dangling bond's passivants (at H113, a dangling bond on Si, backed by three O) in a stack of SiO₂ on strained Si₀.₅Ge₀.₅(001), by the passivant", "Sb in place of the Si on the dangling bonds in a stack of SiO₂ on strained Si₀.₅Ge₀.₅(001)", "Sb in place of the X (X is the site's own atom), at the dangling bond that H113 leaves in a stack of SiO₂ on Si(001) (model 3), and in stacks of the same bonding, by the channel's share of Ge"], "model": "The clean cell has 208 atoms and is 10.9 × 10.9 Å in the plane. It repeats 18 Å of Si₀.₅Ge₀.₅ and 12 Å of amorphous SiO₂, with no vacuum. In the plane the Si₀.₅Ge₀.₅ has r²SCAN's lattice constant of Si (a = 5.444 Å). The alloy is ordered, but its atoms that bond to the film's anions are all Si, and so are those that bear H. Its band edges are those of a 16-atom cell, which in r²SCAN lay within 0.06 eV (about 10% of the gap) of the mean of six random 64-atom ones. The film is one small, fully bonded network of about 2.2 g/cm³, which stands in for the glass. The channel's atoms with one, two and three bonds to O number 2, 5 and 2 at interface 1, and 2, 5 and 0 at interface 2. The cell has the bonds of a model of SiO₂ on Si(001). That is one of 48 networks that were annealed by switching bonds under a model of springs, with six H atoms on chosen sorts of site. The learned potential PET-MAD relaxed the lowest, and r²SCAN chose among eight for a low energy, a clean gap, a small field in the channel and a usual density. The cell was aged until 47 anneals and pushes with PET-MAD proposed nothing that r²SCAN put 0.01 eV lower. r²SCAN then relaxed its atoms and its period. A real interface has many local structures, and this is only one. The disorder of so small a cell leaves a built-in field of about 0.5 V/nm in the film, in HSE06, which shifts its levels with depth.", "method": "Plane-wave PAW DFT in our DFT code, with waves that fade out about a cutoff of 510 eV and end at 561, the one k-point (¼, ¼, ¼) and 0.01 eV of Gaussian smearing. The meta-GGA r²SCAN and the screened hybrid HSE06 each relaxed all the atoms, at a fixed lattice. The learned potential PET-MAD, which knows no charge, relaxed 22 starts of the bare defect and 13 with the passivant, and proposed their forms. Rough neutral single points, and then the relaxed states' orbitals, suggested which charges could be stable with the Fermi level between about -1.6 and 2.5 eV on HSE06's scale below. No charge past ±4 was tried, nor past ±2 in a cell that differs from the clean one only by an O atom or an added H. r²SCAN relaxed the likeliest forms, and any that were built by rule, with the charge +1, 0 or −1 when bare and 0 or −2 with the passivant. HSE06 relaxed the lowest of them, and further starts. Each charge's lowest state was then solved again with a free spin and a search for lower electronic states. A charge counts only if it stays at the defect, and its periodic images are removed by this study's own solution of Komsa and Pasquarello's model for layered dielectrics. The single points are only of the charges that HSE06 holds. So small a cell can't show a shallow level. A layer's band edges are calculated apart, in the same functional on a k-mesh, and lined up by the potential at its inner atoms. They are the bulk material's, and lack a thin layer's confinement, though a monolayer's are those of the lone sheet. A crystal's have r²SCAN's shift from spin–orbit coupling, which nothing else has, and a glass's lie in the tails of its bands. No energy has vibrations or temperature.", "known_errors": "Against 10 measured activation energies of H₂'s reaction with dangling bonds and of the H's loss, with zero-point terms, HSE06 was 0.35 eV off on average (16% of their size). That missed our marks, but beat predicting no change between like cases. The others' mean misses were: HISS 0.36 eV (17%), r²SCAN 0.39 eV (18%). At the Si and Ge of a channel, its barriers counted from H₂ in the gas were on average 0.33 eV too low (21%), and its energies to free an H atom 0.48 eV too high (18%). Some of the measured barriers count from H₂ dissolved in the oxide, which could move that first error by 0.1 eV (6%) either way. Those are all in Si, SiGe, SiC or SiO₂, and no other material's, passivant's or step's energy was checked. r²SCAN's anharmonic X–H stretches were on average 2.6% from 12 measured ones, some of them on free surfaces. That failed our check, as it did no better between like cases than predicting no change. Against 10 measured levels of dangling bonds at Si and SiC under SiO₂, HSE06 was 0.58 eV off on average (28% of the gap). That failed our check, as it did no better between like cases than predicting no change. On Si its +1/0 levels were on average 0.31 eV too low (28%), and its 0/−1 levels 0.13 eV too high (12%). On SiC those of a C adatom over a second-layer C, which may not be the measured centre, were 2.01 eV too high (62%). Against 46 measured levels of main-group defects in bulk crystals, placed in the middle of such stacks' channels, HSE06 gave a value for 43, and was 0.13 eV off on average (7% of the gap). That missed our marks, but beat predicting no change between like cases. Against 24 measured levels of transition metals placed likewise, HSE06 was 0.18 eV off on average (13% of the gap). That passed our check. Against 9 measured levels in insulators, which are less surely assigned, HSE06 gave a value for 7, and was 0.54 eV off on average (8% of the insulator's calculated gap), mostly too low. That missed our marks, but beat predicting no change between like cases. Against 36 measured valence offsets at insulators, HSE06 was 0.73 eV off on average (36% of their size), mostly too low. That missed our marks, but beat predicting no change between like cases. HSE06's isotropic hyperfine couplings were a median of 22% from 9 measured ones. That missed our marks, but beat predicting no change between like cases. This stack's HSE06 barrier for electrons from Si₀.₅Ge₀.₅ into amorphous SiO₂, as a mean over its interfaces, is 0.70 eV (23%) under one laboratory's measurement. A 4×4 k-mesh moved r²SCAN's formation energies of seven defects by up to 0.03 eV (about 1%) in a stack on Si that is 12 Å wide, and a Si vacancy's by 0.18 eV (about 5%) in one of 11 Å. The search for forms had one round unless the method says two, and it can miss a lower one, above all in a glass. After one round, a harder search put some charge over 0.1 eV lower in r²SCAN in 18 of 70 random defects, by 0.55 eV on average (19% of those formation energies) and up to 1.3. After two, a third round did so in 8 of 50 others, by 0.47 eV on average (23% of those formation energies) and up to 1.0. A state with fewer than two unpaired electrons had our DFT code's light search for lower electronic states, and its standard one lowered none of 180 such states. In 139 defects, VASP's r²SCAN levels on the same structures differed by 0.02 eV on average (0.8% of the first layer's HSE06 gap). In 73 cases drawn at random, a wider search from another seed found a passivated form over 0.1 eV lower in r²SCAN for 21, by up to 3.44 eV (74% of its binding energy). In 69 cases, VASP's r²SCAN binding energy on the same structures differed by 0.03 eV on average (0.5%).", "notes": ["Bare: The defect may have further levels in its own layer's wider gap, since a charge whose orbital lies in the bands of Si₀.₅Ge₀.₅ can't be kept on it here.", "Bare: At a level outside the gap of Si₀.₅Ge₀.₅, one of the two charges would in time give its carrier to those bands. It stays at the defect here, since this thin cell's gap is wider or its own atoms hold it.", "With the passivant: Other charges were tried only in r²SCAN, which gave none that HSE06 took up. This cell can't show a shallow level.", "With the passivant: The defect may have further levels in its own layer's wider gap, since a charge whose orbital lies in the bands of Si₀.₅Ge₀.₅ can't be kept on it here."], "conventions": "Edges, levels and orbitals count from each functional's own valence edge of Si₀.₅Ge₀.₅, where that layer comes nearest to the bare defect. A built-in field makes that edge vary with depth, which moves any energy that changes the charge. A binding energy is what it takes to remove the passivant, and a reaction energy is negative where passivation gives energy off. A solid element has its r²SCAN structure, a dense k-mesh, and no spin unless it's Cr, Mn, Fe, Co or Ni. An energy at an edge or at mid-gap has the Fermi level there in Si₀.₅Ge₀.₅, and each defect in its lowest held charge. Atoms keep their numbers in the clean stack, added ones follow those, and z runs across the layers. Each near atom is at its periodic image nearest the defect, so a bond may cross the cell's edge. An IAO charge is an atom's charge in our DFT code's intrinsic atomic orbitals.", "band_edges_eV": {"HSE06": {"Si₀.₅Ge₀.₅": {"valence": 0.0, "conduction": 0.74}, "amorphous SiO₂": {"valence": -4.48, "conduction": 2.99}}, "HISS": {"Si₀.₅Ge₀.₅": {"valence": 0.0, "conduction": 0.98}, "amorphous SiO₂": {"valence": -5.02, "conduction": 3.53}}, "TASK": {"Si₀.₅Ge₀.₅": {"valence": 0.0, "conduction": 0.72}, "amorphous SiO₂": {"valence": -4.24, "conduction": 4.25}}, "r²SCAN": {"Si₀.₅Ge₀.₅": {"valence": 0.0, "conduction": 0.42}, "amorphous SiO₂": {"valence": -3.85, "conduction": 2.51}}, "G₀W₀ from HSE06, in the bulk crystal, on HSE06's scale, with no like correction to the defect's levels": {"known_error": "G₀W₀'s edges aren't shown to be better than the hybrids'. It has no vertex terms or vibrations, its gap of Si is 1.41 eV, or 26% over the 1.12 measured at room temperature, and a start from r²SCAN made seven crystals' gaps 6 to 15% narrower.", "Si₀.₅Ge₀.₅": {"valence": -0.55, "conduction": 0.43}}}, "reaction_energy_at_mid-gap_eV": {"exchanging atoms with rhombohedral Sb and Si": {"HSE06": 1.46, "HISS": 1.62, "r²SCAN": 1.49}}, "effect on the gap of Si₀.₅Ge₀.₅": {"bare, it is neutral across the gap; with the passivant, it is neutral across the gap": ["HSE06", "HISS", "r²SCAN"]}, "lowest_held_charges_as_the_Fermi_level_rises_through_that_gap": {"bare": {"HSE06": ["0"], "HISS": ["0"], "TASK": ["0"], "r²SCAN": ["0"]}, "passivated": {"HSE06": ["0"], "HISS": ["0"], "r²SCAN": ["0"]}}, "charge_transition_levels_eV": {"bare": {"+1/0": {"HSE06": -0.44, "HISS": -0.28, "TASK": -0.66, "r²SCAN": -0.76}, "0/−1": {"HSE06": 0.96, "HISS": 1.35, "TASK": 1.12, "r²SCAN": 0.74}}, "passivated": "No deep level was found."}, "agreement_of_the_functionals": {"all_give_the_reaction_with_the_elements_one_sign": true, "all_give_one_effect_on_the_gap": true}, "bare_at_mid-gap_in_HSE06": [{"charge": "0", "net_spin_moment_mu_B": 1, "atoms": [{"atom": "Si112", "bonds_angstrom": {"O195": 1.63, "O199": 1.636, "O151": 1.637}, "bond_angles_degrees": [106.3, 109.7, 111.7], "iao_charge": 1.4, "iao_charge_in_the_clean_stack": 1.59}], "largest_move_of_a_host_atom_angstrom": {"within 5 Å": 1.03, "beyond": 0.07}, "hirshfeld_spins": {"Si112": 0.63}, "hyperfine_couplings_MHz": [{"atom": "Si112", "isotope": "Si-29", "isotropic": -1135.4, "principal_values": [-1249.5, -1078.5, -1078.2]}, {"atom": "O151", "isotope": "O-17", "isotropic": -72.7, "principal_values": [-92.8, -63.1, -62.2]}, {"atom": "O199", "isotope": "O-17", "isotropic": -67.7, "principal_values": [-91.0, -56.7, -55.4]}, {"atom": "O195", "isotope": "O-17", "isotropic": -53.9, "principal_values": [-80.0, -41.4, -40.3]}], "localised_orbitals": [{"eV": -1.24, "spin": "up", "filling": 1.0, "share_on_the_near_atoms": 0.64, "largest_shares": {"Si112": 0.37, "O195": 0.07, "O199": 0.06}}], "included_correction_for_periodic_images_eV": 0.0}], "passivated_in_HSE06": [{"charge": "0", "net_spin_moment_mu_B": 0, "atoms": [{"atom": "Sb209", "bonds_angstrom": {"O195": 1.928, "O199": 1.933, "O151": 1.96}, "bond_angles_degrees": [89.6, 94.2, 96.4], "iao_charge": 1.58}], "new_bonds_angstrom": {"O151–Sb209": 1.96, "O195–Sb209": 1.93, "O199–Sb209": 1.93}, "largest_move_of_a_host_atom_angstrom": {"within 5 Å": 0.19, "beyond": 0.08}, "included_correction_for_periodic_images_eV": 0.0, "near_atoms_angstrom": {"Sb209": [0.0, 0.0, 0.0], "O195": [-1.02, -1.29, -1.0], "O199": [-1.33, 0.19, 1.39], "O151": [0.99, -1.46, 0.85], "Si130": [2.25, -2.21, 0.17], "O143": [3.11, -1.03, -0.56], "Si121": [-1.72, -1.81, -2.34], "Si129": [-2.32, 0.97, 2.38], "O164": [1.73, -3.29, -0.91], "O145": [-1.56, -0.69, -3.5], "O178": [0.82, 3.66, 1.07], "O162": [-1.57, 3.67, -0.05], "O189": [-2.98, 2.28, 1.67], "O161": [2.75, 0.37, 3.11], "O202": [3.03, 2.49, 1.54], "O154": [-1.55, 1.44, 3.73], "O205": [1.06, -1.53, 3.94]}}], "charges_tried_and_not_held_with_the_passivant": {"r²SCAN": {"−2": "an electron lay in the stack's own empty states, wholly or in part"}}, "run_times": ["r²SCAN relaxation in our DFT code, 9 runs (207 to 208 atoms): 57 to 346 s each on 16 vCPUs (AMD EPYC, Intel Xeon).", "search of the defect's forms with the learned potential PET-MAD, 2 runs (207 atoms): 170 to 403 s each on 16 vCPUs (AMD EPYC, Intel Xeon).", "r²SCAN single point with a search for lower states in our DFT code, 4 runs (207 to 208 atoms): 107 to 174 s each on 16 vCPUs (AMD EPYC, Intel Xeon).", "r²SCAN rough single points on the proposed forms in our DFT code, 4 runs (207 atoms): 37 to 120 s each on 16 vCPUs (AMD EPYC, Intel Xeon).", "HSE06 relaxation in our DFT code (208 atoms): 292 s on 16 vCPUs (AMD EPYC).", "HSE06 single point with a search for lower states in our DFT code, 4 runs (207 to 208 atoms): 31 to 37 s each on one H200.", "HSE06 relaxation in our DFT code, 3 runs (207 atoms): 14 to 21 s each on one H200.", "HISS single point with a search for lower states in our DFT code, 3 runs (207 atoms): 53 to 61 s each on one H200.", "HISS single point with a search for lower states in our DFT code, 2 runs (207 to 208 atoms): 50 to 64 s each on one H100.", "TASK single point with a search for lower states in our DFT code, 4 runs (207 to 208 atoms): 99 to 246 s each on 16 vCPUs (AMD EPYC, Intel Xeon).", "r²SCAN relaxation in our DFT code, 4 runs (207 atoms): 11 to 22 s each on one H100.", "r²SCAN single point with a search for lower states in our DFT code (207 atoms): 14 s on one H100.", "HSE06 relaxation in our DFT code (207 atoms): 25 s on one H100.", "HSE06 single point with a search for lower states in our DFT code (207 atoms): 34 s on one H100."]}